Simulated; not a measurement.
{"formula": "YNiIr2Al4", "space_group": "R-3m", "property": "plasma frequency and Fermi velocity", "method": {"name": "r²SCAN", "program": "The DFT code and BoltzTraP2 26.3.1", "known_error": "In our tests on 28 metals, its plasma frequencies missed the measured ones by 13% in the median and were mostly too high, most of all in the magnets Fe and FeSn, at 1.7 and 2.6 times the measured."}, "notes": ["BoltzTraP2 interpolated the bands from 512 irreducible k-points. The sums over the Fermi surface are at 300 K, without spin–orbit coupling. The plasma frequency is Drude's, unscreened. All electrons are taken to have one mean free path λ, which isn't calculated. Correlations that make electrons heavier are left out."], "values": {"plasma_frequency_eV": 4.56, "rms_fermi_velocity_1e5_m_per_s": 5.01, "resistivity_times_mean_free_path_1e-16_ohm_m2": 14.4, "lowest_plasma_frequency_eV": 2.91, "highest_plasma_frequency_eV": 5.19, "resistivity_times_mean_free_path_along_best_axis_1e-16_ohm_m2": 12.2, "resistivity_times_mean_free_path_along_worst_axis_1e-16_ohm_m2": 22.6}, "structure": {"cell": {"a": 4.167, "c": 25.672}, "sites": [["Y", "3a", 0, 0, 0], ["Ni", "3b", 0, 0, 0.5], ["Ir", "6c", 0, 0, 0.2332], ["Al", "6c", 0, 0, 0.1338], ["Al", "6c", 0, 0, 0.4058]], "relaxed_in": "r²SCAN", "starting_structure": "a calculated one from the Alexandria database"}, "ground_state": {"method": "r²SCAN", "program": "dft", "energy_above_hull_meV_per_atom": 98, "magnetic_order": "none"}, "notes_on_the_results": {"notes": ["The plasma frequency is 5.19 eV in the ab plane and 2.91 along c, with a root mean square of 4.56. On their own k-mesh, these sums have 0.51 states per eV and atom at the Fermi level.", "The resistivity times λ is 12.2 × 10⁻¹⁶ Ω m² in the ab plane and 22.6 along c, with a harmonic mean of 14.4."]}, "run_times": {"this_property": ["r²SCAN single point with band energies (8 atoms, 432 k-points, bands at 80 k-points): 19 s on 4 vCPUs (Intel Xeon).", "r²SCAN single point with band energies, 4 runs (8 atoms, 432 k-points): from 4 s to 10 s (both of those: bands at 320 k-points) on 16 vCPUs, summing to 28 s.", "BoltzTraP2, band interpolation and Boltzmann transport, 3 runs (8 atoms, 6 bands): from 6 s (80 irreducible k-points) to 8 s (512 irreducible k-points) on 4 vCPUs (AMD EPYC), summing to 21 s.", "Together these used 10 vCPU-minutes."]}}